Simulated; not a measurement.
{"formula": "ZnGa6Al2", "space_group": "P-6m2", "property": "electric field gradients and quadrupole couplings", "method": {"name": "r²SCAN", "program": "dft", "known_error": "In our tests on 74 crystals, 83 quadrupole couplings of various elements lay typically 10% from the measured ones, and within 25% four times in five, though small ones can be far off."}, "notes": ["The gradients are for atoms at rest. Vzz is the tensor's principal value of largest size. A coupling is the size of eQVzz/h, for the isotope's tabulated quadrupole moment Q (Stone, IAEA, INDC(NDS)-0833, 2021). A site's number counts its element's sites in the structure's order."], "caution": "Some of these results are doubtful; see the notes after them.", "structure": {"cell": {"a": 2.865, "c": 21.673}, "sites": [["Zn", "1a", 0, 0, 0], ["Ga", "2g", 0, 0, 0.2238], ["Ga", "2g", 0, 0, 0.4392], ["Ga", "2h", "1/3", "2/3", 0.1073], ["Al", "2h", "1/3", "2/3", 0.3328]], "relaxed_in": "r²SCAN", "starting_structure": "a calculated one from the Alexandria database"}, "values": {"sites": {"Zn": {"Vzz_1e21_V_per_m2": null}, "Ga1": {"Vzz_1e21_V_per_m2": -0.3, "asymmetry": 0.0, "isotope": "69Ga", "quadrupole_coupling_size_MHz": 1.24, "highest_NQR_line_MHz": 0.62}, "Ga2": {"Vzz_1e21_V_per_m2": -3.51, "asymmetry": 0.0, "isotope": "69Ga", "quadrupole_coupling_size_MHz": 14.5, "highest_NQR_line_MHz": 7.25}, "Ga3": {"Vzz_1e21_V_per_m2": null}, "Al": {"Vzz_1e21_V_per_m2": 0.78, "asymmetry": 0.0, "Vzz_axis": "along c", "isotope": "27Al", "quadrupole_coupling_size_MHz": 2.77, "highest_NQR_line_MHz": 0.831}}}, "ground_state": {"method": "r²SCAN", "program": "dft", "energy_above_hull_meV_per_atom": 129, "magnetic_order": "none"}, "notes_on_the_results": {"notes": ["In 10²¹ V/m², Vzz comes out as +0.24 (asymmetry 0.00) at Zn and +0.48 (asymmetry 0.00) at Ga3. That isn't given as a value, since it changes much with the k-points.", "By Löwdin's projections, Al's p orbital along the axis of Vzz holds 0.60 electrons, and the two across it 0.66 each on average. These counts move charge from anions to cations, so they compare only between sites with like neighbours, and to about 0.03 electron. In our tests an imbalance of under 0.2 electron followed the gradient poorly.", "At Ga1 and Ga2, a coarser mesh of k-points may change the gradient by up to a quarter, or by 0.04 × 10²¹ V/m² where it is small."]}, "run_times": {"this_property": ["r²SCAN single point with electric field gradients (9 atoms, 3,136 k-points): 21 s on 16 vCPUs (AMD EPYC).", "r²SCAN single point with electric field gradients (9 atoms, 1,452 k-points): 32 s on 4 vCPUs (AMD EPYC).", "r²SCAN single point (9 atoms, 867 k-points): 29 s on 4 vCPUs (AMD EPYC).", "Together these used 9.7 vCPU-minutes."]}}